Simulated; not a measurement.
{"formula": "TlNiCl3", "space_group": "P6_3/mmc", "property": "refractive index and optical absorption", "method": {"name": "r²SCAN+U by independent particles, moved to HSE06's gap, without excitons, local fields, phonons or spin–orbit coupling", "program": "dft", "known_error": "We have no test on magnets, and in our tests on 54 other crystals with direct gaps over 1.2 eV, it missed the refractive index measured below the gap by 3% on average."}, "notes": ["In a magnet one shift for all transitions is crude, and those within an ion's own shell, which colour many such crystals, are missing. If p, d or f levels of Tl form a band edge, spin–orbit coupling mixes them, which can brighten a weak or forbidden transition, though not one that parity forbids.", "The onsets share the error of HSE06's gap. In our tests on 44 magnetic insulators of 3d metals, HSE06 missed the measured gap, mostly an edge of absorption, by 0.7 eV on average, and was usually too wide.", "The remaining notes are on the crystal's structure and ground state.", "In our tests on five chlorides and bromides, the gap in r²SCAN with a U was up to 1.5 eV too narrow.", "r²SCAN+U can choose the wrong magnetic order, or give one to a crystal that really has none."], "caution": "Some of these results are doubtful; see the notes after them.", "structure": {"cell": {"a": 6.886, "c": 5.883}, "sites": [["Tl", "2c", "1/3", "2/3", 0.25], ["Ni", "2a", 0, 0, 0], ["Cl", "6h", 0.84, 0.68, 0.25]], "relaxed_in": "r²SCAN+U (U = 2.4 eV on Ni)", "starting_structure": "a calculated one from the Materials Project"}, "values": {"refractive_index_at_long_wavelengths": 1.97, "electronic_permittivity": 3.88, "refractive_index_at_589_nm": 2.02, "birefringence_at_long_wavelengths": 0.005, "birefringence_at_589_nm": 0.007, "abbe_number": 27, "onset_of_direct_absorption_at_1_per_μm_eV": 4.32, "onset_above_band_gap_eV": 0.13, "onset_of_direct_absorption_at_10_per_μm_eV": 4.51, "direct_absorption_at_589_nm_per_μm": 0, "efficiency_of_an_ideal_solar_cell_0.5_μm_thick_by_direct_absorption_percent": 0.0}, "ground_state": {"method": "r²SCAN+U", "program": "dft", "energy_above_hull_meV_per_atom": 0, "magnetic_order": "antiferromagnetic"}, "notes_on_the_results": {"notes": ["Every transition is moved up by 0.97 eV, which makes the least direct gap 4.29 eV, as in HSE06. The band gap in HSE06 is 4.20 eV, and without phonons nothing is absorbed between the two.", "The transition across r²SCAN+U's least direct gap is forbidden or nearly so: its Kane energy 2|p|²/m is under 0.01 eV. The first transition at that point whose mean Kane energy is 1 eV or more lies 1.62 eV higher.", "The polarisations' onsets lie close together: their spread, from where one reaches 1 per μm to where all do, is 0.04 eV.", "Up to 11 eV, the mean ε₂, smoothed by 0.1 eV, has peaks of 2.1 at 5.2 eV, 8.5 at 6.7 eV and 3.0 at 9.4 eV.", "The order of its spins splits polarisations that the given structure makes alike, so the spread of the onsets is unsure, and the birefringence may owe something to that order."]}, "run_times": {"this_property": ["HSE06 single point with band energies (20 atoms, 18 k-points, bands at 9 k-points, spin-polarised): 85 s on 16 vCPUs (Intel Xeon).", "r²SCAN+U single point with independent-particle optics (20 atoms, 126 k-points, 213 bands, k·p interpolation between the k-points, spin-polarised): 61 s on 16 vCPUs (AMD EPYC).", "r²SCAN+U single point with independent-particle optics (20 atoms, 126 k-points, 1 k-point for the optics, 60 empty bands, spin-polarised): 45 s on 16 vCPUs (Intel Xeon).", "Together these used 51 vCPU-minutes."]}}